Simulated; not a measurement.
{"formula": "Cu7Ag", "space_group": "Pmmm", "property": "surface energy and work function", "of": {"face": "(0 0 1)", "termination": "half a plane of Ag, with Cu at 1.56 Å beneath it as cut"}, "method": {"name": "r²SCAN on a slab", "program": "dft", "known_error": "In our r²SCAN tests, work functions were 0.2 eV too low on average and up to 0.7 (37 faces of 16 crystals), and five elements' mean surface energies within 21% of measurement; compounds' are untested."}, "notes": ["The surface stress is rough: in our test on one face of a metal, it went from 0.8 to 1.9 N/m with the mesh and the thickness.", "The cut leaves half of one plane on each side, and a face that ends in a whole plane can have very different values.", "The cut breaks 54.6 Cu–Ag (2.68 to 2.79 Å) and 10.9 Cu–Cu (3.11 Å) bonds per nm², for the two new faces together.", "The slab is bare and stoichiometric. A learned potential (PET-OMat) chose its cut and starting positions, from which r²SCAN relaxed it. A reconstruction may have been missed, and no other thickness was tried."], "structure": {"cell": {"a": 2.634, "b": 3.479, "c": 10.666}, "sites": [["Cu", "1a", 0, 0, 0], ["Cu", "2q", 0, 0, 0.238], ["Cu", "2t", 0.5, 0.5, 0.1186], ["Cu", "2t", 0.5, 0.5, 0.3541], ["Ag", "1c", 0, 0, 0.5]], "relaxed_in": "r²SCAN", "starting_structure": "a calculated one from the Open Quantum Materials Database", "slab": {"atoms": 16, "thickness_A": 10.7, "surface_cell": {"a": 2.63, "b": 6.96, "gamma": 90.0}}}, "values": {"surface_energy_J_per_m2": 1.4, "work_function_eV": 4.29, "tensile_surface_stress_averaged_over_directions_N_per_m": 1.8, "outer_atoms_move_out_from_slab_middle_A": {"Ag": -0.14}}, "ground_state": {"method": "r²SCAN", "program": "dft", "energy_above_hull_meV_per_atom": 50, "magnetic_order": "none"}, "notes_on_the_results": {"notes": ["Another cut of this face gives 1.36 J/m², as the mean of its two sides."]}, "run_times": {"this_property": ["The learned potential PET-OMat, first guess at the structure, which DFT may not use (8 atoms): 7 s on 4 vCPUs (AMD EPYC).", "The learned potential PET-OMat, screening and relaxations of candidate slabs, 4 runs (at most 112 atoms): from 17 s (1 face) to 2.7 min (14 faces) on 16 vCPUs (AMD EPYC), summing to 4.7 min.", "r²SCAN relaxation in a fixed cell (8 atoms, 154 k-points, cell with vacuum, 4 steps): 17 s on 4 vCPUs (AMD EPYC 9R45).", "r²SCAN single point, 3 runs: from 38 s (8 atoms, 336 k-points, cell with vacuum) to 2.5 min (24 atoms, 126 k-points, cell with vacuum) on 4 vCPUs, summing to 4.2 min.", "r²SCAN single point, 6 runs: from 31 s (8 atoms, 2,100 k-points) to 2.4 min (32 atoms, 105 k-points, cell with vacuum) on 16 vCPUs, summing to 7.8 min.", "r²SCAN single point, 2 runs: 79 s (8 atoms, 2,352 k-points) and 80 s (16 atoms, 1,176 k-points) on 4 vCPUs (Intel Xeon).", "r²SCAN relaxation in a fixed cell, 5 runs (cell with vacuum, 4 steps): from 28 s (16 atoms, 84 k-points) to 1.9 min (32 atoms, 56 k-points) on 16 vCPUs, summing to 5.4 min.", "Together these used 5.3 vCPU-hours.", "These runs were for 6 cuts of its faces together."]}}